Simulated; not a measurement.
{"formula": "ZrNbCr", "space_group": "Imma", "property": "altermagnetism and spin splitting", "method": {"name": "r²SCAN", "program": "dft", "known_error": "Its classing of a given order agreed with a second analysis for all 137 antiferromagnets in our tests, so it is as sure as the calculated order and structure."}, "notes": ["The remaining notes are on the crystal's structure and ground state.", "r²SCAN puts the magnetic metals Cr, Fe and Co too low in energy beside many of their compounds, so one that has been made can seem unstable, most of all where that element is among its competing phases.", "r²SCAN can give a metal moments that are too large, or that the real one lacks, and can choose the wrong order.", "r²SCAN's large moments on Cr made several metals' volumes over 5% too large in our tests."], "values": {"is_altermagnet": false, "largest_spin_moment_within_a_sphere_μB": 2.58, "best_other_order_less_best_altermagnet_meV_per_magnetic_atom": -13}, "structure": {"cell": {"a": 5.35, "b": 5.454, "c": 7.579}, "sites": [["Zr", "4e", 0, 0.25, 0.6223], ["Nb", "4a", 0, 0, 0], ["Cr", "4c", 0.25, 0.25, 0.25]], "relaxed_in": "r²SCAN", "starting_structure": "a calculated one from the Alexandria database"}, "ground_state": {"method": "r²SCAN", "program": "dft", "energy_above_hull_meV_per_atom": 92, "magnetic_order": "antiferromagnetic"}, "notes_on_the_results": {"notes": ["In the calculated order, spins are opposed in all of the Cr–Cr pairs at 2.68 Å. The real crystal's pattern can be another.", "It isn't an altermagnet, since a translation takes one spin's atoms to the other's, which makes the two spins' bands the same at every k-point. Of the orders that were searched, the best altermagnet lies 13 meV per Cr higher. That compares the best order of each sort on the structure and k-points of the search's rougher runs, and so leaves out what each gains by relaxing."]}}